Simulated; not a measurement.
{"formula": "BiGaSnO5", "space_group": "C2/c", "property": "effective masses", "method": {"name": "r²SCAN without spin–orbit coupling or phonons, as the bare bands' conductivity masses, averaged over each edge's carriers at 300 K", "program": "The DFT code and BoltzTraP2 26.3.1", "known_error": "Without spin–orbit coupling, masses in compounds of Tl, Pb, Bi, Po or At can be far off, and in our tests on two lead chalcogenides were about four times the measured ones or more."}, "notes": ["A carrier's mass is the harmonic mean over directions.", "The distance to the next band is the least at one k-point, among the states within 0.1 eV of the edge.", "Spin–orbit coupling on its heavy atoms can change the masses markedly.", "The remaining notes are on the crystal's structure and ground state.", "With spin–orbit coupling a gap in r²SCAN is usually too narrow, so it needn't be nearer the real one than the gap without."], "values": {"electron_mass_mₑ": 0.86, "electron_masses_by_direction_mₑ": {"at 2° from [101]": 0.47, "along b": 0.92, "at 7° from [10−1]": 3.5}, "electron_density_of_states_mass_mₑ": 1.2, "effective_density_of_conduction_states_at_300_K_per_cm3": 3.5e+19, "conduction_bottom_at": "Γ", "distance_to_the_next_conduction_band_eV": 1.62, "hole_mass_mₑ": 1.8, "hole_masses_by_direction_mₑ": {"at 16° from [101]": 0.93, "along b": 1.9, "at 11° from [10−1]": 13}, "hole_density_of_states_mass_mₑ": 2.9, "effective_density_of_valence_states_at_300_K_per_cm3": 1.2e+20, "valence_top_at": "Γ", "distance_to_the_next_valence_band_eV": 0.47}, "structure": {"cell": {"a": 6.805, "b": 9.292, "c": 7.356, "beta": 113.64}, "sites": [["Bi", "4e", 0, 0.3271, 0.25], ["Ga", "4e", 0, 0.6787, 0.25], ["Sn", "4a", 0, 0, 0], ["O", "4e", 0, 0.086, 0.25], ["O", "8f", 0.111, 0.2085, 0.6067], ["O", "8f", 0.1865, 0.4462, 0.9302]], "relaxed_in": "r²SCAN", "starting_structure": "a calculated one from the Alexandria database"}, "ground_state": {"method": "r²SCAN", "program": "dft", "energy_above_hull_meV_per_atom": 61, "magnetic_order": "none"}, "notes_on_the_results": {"notes": ["The remaining notes are on the crystal's structure and ground state.", "Without spin–orbit coupling, a wide gap in r²SCAN of an oxide of Bi is typically within about 10% of the measured edge of absorption."]}, "run_times": {"this_property": ["r²SCAN single point with band energies, 5 runs (16 atoms, 45 k-points): from 11 s (bands at 88 k-points) to 23 s (bands at 289 k-points) on 16 vCPUs (AMD EPYC), summing to 85 s.", "BoltzTraP2, band interpolation and Boltzmann transport (16 atoms, 3 bands, 607 irreducible k-points): 7 s on 4 vCPUs (AMD EPYC).", "Together these used 23 vCPU-minutes."]}}